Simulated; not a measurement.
{"formula": "VMnRhIr", "space_group": "Pmmm", "property": "relaxed structure and formation energy", "method": {"name": "r²SCAN", "program": "dft", "known_error": "On magnetic metals in our tests, it missed measured formation enthalpies by 0.08 eV per atom and volumes by 2% on average. Its competing phases and elements may have used any of our builds. Put on one zero, their energies agreed within 0.13 meV per atom in nine of ten, but about one magnetic run in fifty ended in another state."}, "notes": ["A learned potential took the relaxation's first steps, and DFT finished it. No distortion of lower symmetry was looked for, except any that an order of spins or orbitals brings, so the crystal may be unstable against one.", "The values with spin–orbit coupling rest on a further run, with no atom moved and the spins started along c. All the others leave it out.", "The hull is built from a list of measured and predicted phases of these elements, in the same method. Most of those were relaxed by a learned potential and then loosely by DFT, which in a few left the potential's cell as it was.", "In our tests the cohesive energies of 22 transition metals missed by 0.4 eV per atom on average, and a compound carries its elements' errors in proportion.", "The states at the Fermi level are averaged over about 0.1 eV.", "Our list of phases has no other structure of this formula, so none was compared.", "r²SCAN can give a metal moments that are too large, or that the real one lacks, and can choose the wrong order."], "structure": {"cell": {"a": 3.602, "b": 3.867, "c": 3.897}, "sites": [["V", "1a", 0, 0, 0], ["Mn", "1g", 0, 0.5, 0.5], ["Rh", "1d", 0.5, 0, 0.5], ["Ir", "1f", 0.5, 0.5, 0]], "relaxed_in": "r²SCAN", "before_relaxation": {"source": "a calculated one from the Alexandria database", "space_group": "Pmmm", "cell": {"a": 3.666, "b": 3.83, "c": 3.849}, "sites": [["V", "1a", 0, 0, 0], ["Mn", "1g", 0, 0.5, 0.5], ["Rh", "1d", 0.5, 0, 0.5], ["Ir", "1f", 0.5, 0.5, 0]]}}, "values": {"formation_energy_eV_per_atom": -0.45, "energy_above_hull_meV_per_atom": 74, "cohesive_energy_eV_per_atom": 5.57, "band_gap_eV": 0.0, "states_at_fermi_level_per_eV_per_atom": 0.92, "unenhanced_sommerfeld_coefficient_mJ_per_K2_per_mol_of_atoms": 2.17, "density_g_per_cm3": 12.27, "volume_Å3_per_atom": 13.57, "magnetic_order": "ferrimagnetic", "kind_of_order_is_decided_in_this_method": true, "net_moment_μB_per_formula_unit": 2.13, "formation_energy_with_spin_orbit_eV_per_atom": -0.45, "band_gap_with_spin_orbit_eV": 0.0, "states_at_fermi_level_with_spin_orbit_per_eV_per_atom": 0.95, "dimensions_of_bonding": 3, "is_polar": false, "nearest_neighbours_Å": {"Mn–Rh": 2.64, "V–Ir": 2.64}, "neighbours": {"V": "4 Ir at 2.64 Å, 4 Rh at 2.65 Å and 4 Mn at 2.75 Å [cuboctahedron]", "Mn": "4 Rh at 2.64 Å, 4 Ir at 2.65 Å and 4 V at 2.75 Å [cuboctahedron]", "Rh": "4 Mn at 2.64 Å, 4 V at 2.65 Å and 4 Ir at 2.75 Å [cuboctahedron]", "Ir": "4 V at 2.64 Å, 4 Mn at 2.65 Å and 4 Rh at 2.75 Å [cuboctahedron]"}, "shortest_distances_of_other_pairs_Å": {"V–V": 3.6, "Mn–Mn": 3.6, "Rh–Rh": 3.6, "Ir–Ir": 3.6}, "lowest_mixture_of_other_formulas": [{"formula": "VMn3Rh4", "space_group": "Cmcm", "share_of_atoms": 0.5, "formation_energy_eV_per_atom": -0.476, "structure_is_from": "our own calculations"}, {"formula": "VIr", "space_group": "Cmmm", "share_of_atoms": 0.375, "formation_energy_eV_per_atom": -0.605, "structure_is_from": "the Materials Project"}, {"formula": "MnIr", "space_group": "P4/mmm", "share_of_atoms": 0.125, "formation_energy_eV_per_atom": -0.471, "structure_is_by_analogy": true}], "energy_above_that_mixture_meV_per_atom": 74}, "notes_on_the_results": {"notes": ["The formation energy is relative to bcc V, antiferromagnetic δ-Mn (lower in r²SCAN than its usual form), fcc Rh and fcc Ir."]}, "run_times": {"relaxation_and_ground_state": ["The learned potential PET-OMat, first guess at the structure, which DFT may not use (4 atoms): 7 s on 4 vCPUs (Intel Xeon).", "r²SCAN single point (4 atoms, 180 k-points, spin-polarised): 16 s on 4 vCPUs (Intel Xeon).", "r²SCAN relaxation, 5 runs (spin-polarised): from 8 s (4 atoms, 686 k-points, 6 steps) to 55 s (8 atoms, 350 k-points, 9 steps) on 16 vCPUs, summing to 2.2 min.", "r²SCAN single point, 16 runs (spin-polarised, light settings): from 9 s (4 atoms, 588 k-points) to 46 s (8 atoms, 320 k-points) on 4 vCPUs (Intel Xeon), summing to 5.5 min.", "r²SCAN single point (8 atoms, 800 k-points, spin-polarised): 15 s on 16 vCPUs (AMD EPYC).", "r²SCAN single point with band energies (4 atoms, 3,744 k-points, bands at 618 k-points, spin-polarised): 32 s on 16 vCPUs (Intel Xeon).", "r²SCAN single point with density of states (4 atoms, 2,662 k-points, spin-polarised): 21 s on 16 vCPUs (Intel Xeon).", "r²SCAN+SOC single point with density of states (4 atoms, 2,662 k-points): 39 s on 16 vCPUs (Intel Xeon).", "Together these used 87 vCPU-minutes."]}}